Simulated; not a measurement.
{"formula": "CsCl", "space_group": "Pm-3m", "property": "sound speeds, the Debye temperature, and rough estimates of the thermal conductivity", "method": {"name": "Christoffel's equation for sound, starting from the crystal as relaxed in r²SCAN+D4", "program": "dft", "run_in": "r²SCAN+D4", "by_quantity": ["Debye temperature, longitudinal speed of sound, transverse speed of sound: r²SCAN+D4, from the elastic constants"], "in_general": "The elastic constants, from strained cells in the ground state's own method, give the speeds and the Debye temperature. Cahill's model gives the conductivity of a glass, and Slack's formula a rough one for the crystal, with no scattering calculated and the anharmonicity guessed from Poisson's ratio. In our test on 51 measured crystals, with r²SCAN's elastic constants, Slack's was typically off by a factor of 2.6, either way. The ground state's own program gives the stresses. Our own scripts fit the elastic constants to them, and apply the published formulas."}, "structure": {"cell": {"a": 4.123}, "sites": [["Cs", "1a", 0, 0, 0], ["Cl", "1b", 0.5, 0.5, 0.5]], "relaxed_in": "r²SCAN+D4", "starting_structure": "a measured one from the Crystallography Open Database"}, "values": {"longitudinal_sound_speed_of_a_polycrystal_in_km/s": 2.93, "shear_sound_speed_of_a_polycrystal_in_km/s": 1.69, "Debye_mean_of_the_sound_speeds_in_km/s": 1.87, "highest_sound_speed_in_any_direction_in_km/s": 3.09, "lowest_sound_speed_in_any_direction_in_km/s": 1.57, "acoustic_impedance_of_a_polycrystal_in_MRayl": 11.7, "Debye_temperature_from_the_elastic_constants_in_K": 170, "least_lattice_thermal_conductivity_at_300_K_by_Cahill's_model_in_W/(m_K)": 0.32, "lattice_thermal_conductivity_at_300_K_by_Slack's_formula_in_W/(m_K)": 4.0}, "notes_on_the_results": {"notes": ["Sound, from the elastic constants by the DFT code's r²SCAN+D4: in a polycrystal 2.93 km/s lengthwise and 1.69 in shear, from a bulk modulus of 19.1 GPa, a shear modulus of 11.4 GPa and a density of 3.99 g/cm³. Its acoustic impedance is 11.7 MRayl.", "The three waves' speeds in km/s are 3.09, 1.57 and 1.57 along a. Over all directions they range from 1.57 to 3.09.", "Debye temperature: 170 K, from a mean speed of 1.87 km/s, which is over the single crystal's directions and weights the slowest waves most.", "Cahill's model gives 0.32 W/(m K) at 300 K for the conductivity that its lattice would have as a glass, which is roughly the least that it could have.", "Slack's formula gives 4 W/(m K) at 300 K, for 2 atoms in the primitive cell and a Grüneisen parameter of 1.51, which is only guessed from Poisson's ratio, 0.25. No scattering of phonons was calculated.", "A scan of these strained cells with the program dftd4 found no sharp step in D4."]}, "run_times": {"this_calculation": ["r²SCAN+D4 relaxation in a fixed cell for the elastic constants, 3 runs (2 atoms, 256 k-points, 1 step): 1 to 10 s each on 4 vCPUs, summing to 14 s.", "dftd4, D4 dispersion coefficients under strain (2 atoms): 1 s on 4 vCPUs (AMD EPYC).", "Together these used 60 vCPU-seconds."]}}